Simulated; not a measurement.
{"formula": "BaSiO3", "space_group": "R-3m", "property": "lattice thermal conductivity", "of": {"temperature_K": 300}, "method": {"name": "the phonons' Boltzmann equation with three-phonon, four-phonon and isotope scattering, and wave-like tunnelling between branches, on forces from r²SCAN", "program": "The DFT code, phono3py 4.13 and FourPhonon 1.3, with our own scripts for the force constants", "known_error": "In our test of r²SCAN near 300 K on 7 crystals with such strongly damped phonons, it was typically a factor of 1.4 from the measured value, and mostly too low."}, "notes": ["The crystal is taken as perfectly ordered, and any mixing of its elements on one kind of site, as in a solid solution, would usually lower the conductivity, and greatly if their masses differ widely.", "The conductivity is a mean over directions, for the perfect lattice as it is at 0 K, whether or not that survives to this temperature.", "The force constants were fitted to the forces in 84 randomly displaced supercells, with Born charges found by perturbation theory with r²SCAN.", "The strongest bonds set the cubic forces' share, which says little of a loosely held atom.", "The carriers' medians are weighted by the heat that each mode carries, and that of the free path needn't be the product of the other two. These medians follow whichever modes still carry the heat, so more scattering can raise them.", "Branches are counted from the lowest at each wavevector.", "The phonons' mesh has 441 wavevectors, and a listed mode's share of the heat is that of all its equivalent wavevectors together. The modes nearest Γ also stand for the longer waves that the mesh misses, so their shares, and those of the lowest frequencies, depend on the mesh.", "Tunnelling between branches is in the conductivity, and is left out of the shares of the heat and of the medians.", "The grains' walls are taken to scatter every phonon. The values by axis within one grain have the bulk crystal's tunnelling.", "An element's sites are numbered in the order in which the structure lists them.", "Wavevectors q are in the reciprocal axes of the conventional cell.", "The remaining notes are on the crystal's structure and ground state.", "A real form can lie above another if it is made at high pressure or temperature. DFT can also misrank two forms, as r²SCAN puts rutile above anatase, and hcp Co above bcc.", "The gap in r²SCAN is typically 20 to 30% too narrow, by our tests."], "caution": "Some of these results are doubtful; see the notes after them.", "values": {"conductivity_W_per_m_K": 4.2, "conductivity_by_axis_W_per_m_K": {"a": 3.4, "b": 3.4, "c": 5.8}, "isotopically_pure_conductivity_W_per_m_K": 4.2, "conductivity_in_100_nm_grains_W_per_m_K": 3.2, "conductivity_by_axis_within_one_100_nm_grain_W_per_m_K": {"a": 2.7, "b": 2.7, "c": 4.2}, "frequency_below_which_heat_is_carried_in_100_nm_grains_cm-1": {"50%": 79, "90%": 288}, "percent_of_heat_by_the_lowest_three_branches_in_100_nm_grains": 61, "lattice_thermal_diffusivity_mm2_per_s": 1.6, "isochoric_heat_capacity_MJ_per_m3_K": 2.55, "heat_carriers": {"median_free_path_nm": 26, "median_speed_km_per_s": 3.3, "median_lifetime_ps": 6.3, "percent_of_heat_capacity_that_carries_half_the_heat": 0.78}, "frequency_below_which_heat_is_carried_cm-1": {"50%": 69, "90%": 255}, "percent_of_heat_by_frequency_cm-1": {"0 to 50": 34, "50 to 100": 37, "100 to 150": 12, "150 to 200": 3, "200 to 250": 3, "250 to 300": 4, "300 to 350": 2, "over 350": 5}, "percent_of_heat_by_branch": {"1": 21, "2": 34, "3": 16, "4": 2, "5": 2, "6": 5, "7 to 45": 21}, "modes_that_carry_the_most_heat": [{"branch": 2, "at": "q = (1/7, 0, 1/3)", "equivalent_wavevectors": 6, "frequency_cm-1": 50, "speed_km_per_s": 4.2, "lifetime_ps": 37, "percent_of_heat": 9.8}, {"branch": 3, "at": "q = (0, 0, 1/3)", "equivalent_wavevectors": 2, "frequency_cm-1": 45, "speed_km_per_s": 7.5, "lifetime_ps": 24, "percent_of_heat": 4.2}, {"branch": 2, "at": "q = (0, 1/7, 1/3)", "equivalent_wavevectors": 6, "frequency_cm-1": 49, "speed_km_per_s": 4.2, "lifetime_ps": 14, "percent_of_heat": 3.9}, {"branch": 3, "at": "q = (1/7, 0, 0)", "equivalent_wavevectors": 6, "frequency_cm-1": 65, "speed_km_per_s": 6.2, "lifetime_ps": 5.2, "percent_of_heat": 3.8}, {"branch": 3, "at": "q = (0, 1/7, 1/3)", "equivalent_wavevectors": 6, "frequency_cm-1": 73, "speed_km_per_s": 5.8, "lifetime_ps": 6.3, "percent_of_heat": 3.2}, {"branch": 1, "at": "q = (1/7, 0, 0)", "equivalent_wavevectors": 6, "frequency_cm-1": 34, "speed_km_per_s": 3.2, "lifetime_ps": 16, "percent_of_heat": 3.2}, {"branch": 1, "at": "q = (1/7, 0, 1/3)", "equivalent_wavevectors": 6, "frequency_cm-1": 44, "speed_km_per_s": 3.7, "lifetime_ps": 15, "percent_of_heat": 3.0}, {"branch": 2, "at": "q = (1/7, 0, 0)", "equivalent_wavevectors": 6, "frequency_cm-1": 37, "speed_km_per_s": 3.6, "lifetime_ps": 11, "percent_of_heat": 2.6}], "heat_capacity_weighted_anharmonic_linewidth_percent_of_frequency": 5.4, "cubic_forces_at_classical_thermal_displacements_percent_of_harmonic": 12, "four_phonon_percent_of_heat_carrying_phonons_scattering": 6, "tunnelling_percent_of_conductivity": 15}, "structure": {"cell": {"a": 5.552, "c": 19.967}, "sites": [["Ba", "3a", 0, 0, 0], ["Ba", "6c", 0, 0, 0.2135], ["Si", "3b", 0, 0, 0.5], ["Si", "6c", 0, 0, 0.3806], ["O", "9e", 0.5, 0, 0], ["O", "18h", 0.1413, 0.8587, 0.5583]], "relaxed_in": "r²SCAN", "starting_structure": "a calculated one from the Materials Project"}, "ground_state": {"method": "r²SCAN", "program": "dft", "energy_above_hull_meV_per_atom": 256, "magnetic_order": "none"}, "notes_on_the_results": {"notes": ["The conductivity would be 6% higher without four-phonon scattering, and 1% lower in the relaxation-time approximation.", "Our own correction for the longest sound waves, which phono3py's mesh samples poorly, gives 12% of the conductivity.", "Tunnelling isn't calculated again for the mean values without four-phonon scattering, with one isotope of each element and in grains, but is held at 0.63 W/(m K).", "By the fitted force constants, the lowest optical mode at Γ is 111 cm⁻¹, moving the atoms mostly along c, with 87% of its kinetic energy on Ba (78% on Ba1); and the lowest mode of the waves that double the cell, at q = (0, 0, 3/2), is 76 cm⁻¹, moving the atoms mostly perpendicular to c, with 68% of its kinetic energy on Ba (55% on Ba1 and 14% on Ba2), 19% on O (13% on O1) and 13% on Si (13% on Si2).", "At 300 K its phonons are strongly damped. Heat then also shifts their frequencies, which is left out, and can change the value by a third or more.", "A separate calculation of its harmonic spectrum, by frozen waves, found no imaginary mode at its own wavevectors.", "The remaining notes are on the crystal's structure and ground state.", "The crystal lies 256 meV per atom above another structure of this formula, one from the Materials Project in space group C2/c."]}, "run_times": {"this_property": ["Drawing of randomly displaced supercells: 2 s on 4 vCPUs (AMD EPYC).", "r²SCAN single point, 28 runs: from 11 s (45 atoms, 2×2×2 k-mesh) to 26 s (60 atoms, 6 k-points) on 4 vCPUs (AMD EPYC), summing to 8.8 min.", "r²SCAN single point, 60 runs: from 7 s (75 atoms, 6 k-points) to 19 s (75 atoms, 12 k-points) on 16 vCPUs, summing to 11 min.", "r²SCAN DFPT permittivity and Born charges with their ground state (15 atoms, 4×4×4 k-mesh, further k-points of its own for the field's response): 9 s on 16 vCPUs (AMD EPYC).", "phono3py and FourPhonon, phonon Boltzmann transport with three-phonon scattering and randomly sampled four-phonon processes, after a fit of force constants to given forces (15 atoms, 441 three-phonon q-points): 4.4 min on 16 vCPUs (Intel Xeon).", "Together these used 4.7 vCPU-hours."]}}